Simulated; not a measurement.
{"formula": "CoRh4ZnGa2", "space_group": "P4/mmm", "property": "optical response and colour of a metal", "method": {"name": "r²SCAN", "program": "dft", "known_error": "In our tests on 21 metals, its reflectance near 633 nm missed the measured one by 4 percentage points in the median, but by 19 to 28 in copper, TiN and AuAl₂, and in an earlier test by 38 in VN."}, "notes": ["The spectrum is that of independent particles, without local fields or spin–orbit coupling. The free electrons' damping isn't calculated, but taken as 0.1 eV. The transitions between bands are smeared by 0.1 eV, and their lifetimes, which would smooth peaks and dips, are left out.", "A reflectance is a flat surface's at normal incidence, and the colour is that of its mirror reflection in daylight. They and ε are means over polarisations. The film is free-standing and has that mean ε, and the sunlight is AM1.5G. The sphere is far smaller than the wavelength, and a value for a range is a mean over photon energy.", "These are the figures of the magnetic order that is given, and can change much with that order. The plasma energy and colour can be far off if the moments are false.", "The lowest plasmon is taken as the first energy at which ε₁ rises through zero with an ε₂ under 2, or under 5 if that zero is sharp. The strongest peak of energy loss can lie far higher. Over 8 eV ε₁ often grazes zero, so the plasmon can be many eV wide, and another zero could have counted. Its energy hasn't been tested against measurement.", "The remaining notes are on the crystal's structure and ground state.", "r²SCAN puts the magnetic metals Cr, Fe and Co too low in energy beside many of their compounds, so one that has been made can seem unstable, most of all where that element is among its competing phases.", "r²SCAN can give a metal moments that are too large, or that the real one lacks, and can choose the wrong order."], "values": {"unscreened_plasma_energy_of_free_electrons_eV": 4.32, "least_unscreened_plasma_energy_over_polarisations_eV": 4.13, "polarisation_of_plasmon_and_onset": "none, as they are those of the mean ε", "lowest_plasmon_eV": 19.19, "interband_onset_eV": null, "reflectance_percent": {"450 nm": 54, "550 nm": 55, "633 nm": 57, "650 nm": 56}, "permittivity_at_633_nm": {"ε1": 1.9, "ε2": 26}, "interband_ε2": {"0.5 eV": 22, "0.75 eV": 28, "1 eV": 31, "1.25 eV": 28, "1.5 eV": 27, "2 eV": 25, "3 eV": 15, "5 eV": 5.5}, "colour_CIELAB": {"L*": 79, "a*": 1, "b*": 1, "C*": 1}, "sunlight_absorbed_by_an_opaque_piece_percent": 43, "daylight_through_a_10_nm_film_percent": 20, "width_of_hyperbolic_range_eV": 0.0, "absorption_of_a_small_sphere_in_water_um2_per_um3": {"400 to 700 nm": 14, "700 to 1350 nm": 4.7}, "mean_interband_ε2_from_800_to_2500_nm": 28}, "structure": {"cell": {"a": 4.228, "c": 5.936}, "sites": [["Co", "1a", 0, 0, 0], ["Rh", "4i", 0, 0.5, 0.2477], ["Zn", "1d", 0.5, 0.5, 0.5], ["Ga", "1b", 0, 0, 0.5], ["Ga", "1c", 0.5, 0.5, 0]], "relaxed_in": "r²SCAN", "starting_structure": "a calculated one from the Open Quantum Materials Database"}, "ground_state": {"method": "r²SCAN", "program": "dft", "energy_above_hull_meV_per_atom": 18, "magnetic_order": "ferromagnetic"}, "notes_on_the_results": {"notes": ["The free electrons' plasma energy is 4.32 eV (4.4 across c and 4.1 along c). The mean ε₁ first rises through zero at 0.71 eV, but with an ε₂ of 31 that is too damped to count as a plasmon. The lowest zero that is sharp, or has little loss, is the plasmon at 19.19 eV.", "Up to 8 eV, the mean ε₂ of the transitions between bands has local peaks of 31 at 1.0 eV and 7.2 at 6.2 eV. It is already over 1 at 0.3 eV, the lowest energy that is looked at, so no onset is given. A clear window, in which it stays under 1 just above the plasmon, is looked for only where the plasmon lies under 5 eV.", "Between 0.5 and 5 eV, a small sphere of it in water absorbs with its most prominent peak at 4.86 eV, where its cross-section for each volume is 71 μm² per μm³ and ε is −0.84 + 5.2i for the polarisation that absorbs most. The sphere's plasmon needs ε₁ near −3.5 and a small ε₂.", "From 0.64 eV to 0.92 eV, ε₁ is negative for one polarisation and positive for another, and that is the widest of several such stretches. But to count as hyperbolic it has to be larger in size than ε₂ in both, and no such range is 0.05 eV wide. Within that stretch it comes nearest at 0.68 eV, where ε is −7.5 + 32i across c and 5.8 + 25i along c."]}, "run_times": {"this_property": ["r²SCAN single point with independent-particle optics (8 atoms, 1,152 k-points, 288-point k-mesh for the optics, 125 bands, k·p interpolation between the k-points, spin-polarised): 66 s on 16 vCPUs (AMD EPYC)."]}}